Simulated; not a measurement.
{"material": "amorphous C₄₆Si₂₂H₁₈N₁₄ at 2.382 g/cm³", "nominal_atomic_percent": {"C": 46.0, "H": 18.0, "N": 14.0, "Si": 22.0}, "how_its_cells_were_made": "Learned potentials (NEPs) cooled 6 melts of about 113 atoms (starting temperature 3900 to 4000 K) at 8.8 to 35 K/ps, at the stated density. Of several coolings of each, the amorphous one of lowest energy was annealed by the learned potential PET-MAD. The amorphous ones were 6 from NEP89. VASP, in r²SCAN+rVV10 without spin, then relaxed each glass's atoms at 0 K. Springs hindered gas molecules from forming while it was hot. The density is an input. So fast a quench leaves far more dangling bonds than a real film has, and the composition may really crystallise or unmix.", "cell": "Number 1 of 6. One cell's values scatter about the glass's.", "atoms_in_the_cell": {"C": 52, "H": 20, "N": 16, "Si": 25}, "structure": {"method": "A learned potential's quench, last relaxed in r²SCAN+rVV10 by our DFT code.", "cubic_cell_side_angstrom": 10.308, "positions_angstrom": {"C": [[2.69, 7.53, 6.45], [9.92, 6.4, 8.61], [4.2, 5.6, 8.18], [8.85, 10.0, 4.78], [6.15, 3.06, 8.73], [4.27, 7.68, 2.9], [1.78, 6.21, 6.5], [3.78, 4.48, 7.12], [10.15, 9.77, 4.39], [3.0, 7.48, 2.08], [0.51, 6.32, 5.73], [4.06, 4.09, 2.53], [1.12, 3.87, 8.56], [5.14, 7.16, 5.29], [3.08, 0.84, 2.79], [4.95, 4.49, 3.54], [5.43, 7.98, 2.31], [2.87, 7.86, 4.99], [8.9, 3.48, 1.09], [6.45, 5.27, 1.66], [7.35, 5.31, 3.78], [7.82, 5.83, 1.43], [2.88, 5.99, 9.26], [0.66, 8.02, 2.08], [4.48, 4.12, 1.16], [6.94, 0.42, 0.89], [8.32, 9.22, 5.88], [3.72, 3.32, 0.22], [5.57, 8.3, 0.87], [8.86, 4.89, 0.76], [6.99, 8.08, 0.39], [4.24, 0.37, 2.3], [3.38, 3.0, 7.79], [6.19, 5.03, 3.05], [7.89, 7.1, 0.61], [7.45, 1.54, 1.3], [2.01, 2.82, 8.16], [2.62, 4.93, 6.16], [10.23, 7.68, 5.66], [8.34, 6.06, 2.93], [7.99, 0.68, 4.12], [0.68, 7.18, 0.85], [7.36, 5.66, 8.37], [8.99, 7.97, 6.24], [2.03, 1.66, 2.17], [9.93, 3.5, 8.45], [4.15, 7.53, 4.39], [7.94, 2.67, 1.53], [1.82, 8.09, 2.78], [0.55, 8.64, 4.84], [5.59, 4.86, 0.67], [1.82, 8.28, 4.21]], "H": [[8.51, 1.61, 3.89], [1.03, 1.39, 2.53], [6.31, 8.15, 2.93], [0.92, 0.75, 10.23], [3.08, 5.26, 5.2], [7.22, 9.2, 5.9], [4.89, 7.69, 0.27], [2.93, 0.67, 3.86], [4.86, 10.24, 3.08], [6.88, 2.79, 9.5], [2.84, 6.39, 2.1], [0.28, 0.08, 3.62], [9.7, 2.59, 9.01], [6.14, 6.95, 4.94], [8.27, 7.15, 3.14], [10.02, 8.36, 2.47], [7.68, 0.25, 3.16], [7.08, 0.9, 4.68], [9.82, 2.98, 0.8], [2.06, 1.59, 1.09]], "N": [[1.35, 3.95, 3.96], [7.3, 10.02, 8.43], [9.2, 3.99, 5.36], [6.4, 3.56, 5.82], [0.0, 0.24, 7.88], [1.46, 4.45, 1.29], [1.98, 8.86, 9.21], [8.27, 1.81, 6.89], [2.7, 0.31, 6.98], [4.62, 8.73, 7.84], [4.71, 0.6, 9.48], [5.48, 1.03, 6.82], [3.6, 2.55, 5.2], [9.44, 9.17, 9.97], [0.78, 2.24, 6.05], [9.72, 5.62, 3.07]], "Si": [[0.56, 9.89, 9.41], [1.3, 5.79, 8.23], [4.47, 7.16, 7.03], [5.14, 10.27, 0.76], [9.54, 7.46, 10.07], [2.01, 3.31, 5.38], [8.61, 0.2, 7.37], [5.83, 4.92, 9.04], [9.58, 2.94, 6.63], [2.25, 3.51, 2.53], [4.77, 3.93, 5.38], [8.88, 4.94, 9.15], [0.06, 5.0, 4.5], [0.17, 5.52, 1.52], [4.52, 2.37, 9.28], [7.78, 9.58, 10.05], [8.53, 6.49, 7.26], [1.29, 1.24, 7.34], [3.86, 1.55, 6.58], [5.57, 10.15, 8.13], [6.63, 2.38, 7.07], [7.64, 4.73, 5.43], [2.87, 9.0, 7.67], [2.34, 4.35, 10.11], [2.38, 7.48, 0.07]]}}, "density": {"method": "It's an input.", "g_per_cm3": 2.38}, "pressure": {"method": "The static pressure at that density, in r²SCAN+rVV10 by our DFT code.", "known_error": "It was within 1.5 GPa of VASP's in 19 films. It depends on the quench, and isn't a prediction of a deposited film's stress.", "gpa": -0.3}, "thermal_conductivity": {"method": "Calculated by the harmonic theory of Allen and Feldman, in r²SCAN+rVV10 without spin, by our plane-wave PAW DFT code. That relaxed the cell's atoms again at its volume, to 0.003 eV/Å, and found its force constants by perturbation theory, at 500 eV and the k-point (¼, ¼, ¼). They were interpolated to 4×4×4 wavevectors. The long-ranged forces of the Born charges are left out in this cell, where the filled and empty levels at that k-point, which may be a defect's, lie within 0.5 eV, and the levels there are smeared by 0.05 eV. A mode's diffusivity sums its couplings to the others by the heat flux, and we gave that sum's delta function a Gaussian's standard deviation of 2.1 meV, which is four spacings of the lower half of the modes. The modes have Bose–Einstein statistics, and the structure is frozen at every temperature. Anharmonicity, the long free paths of sound waves, any electrons' heat and a film's interfaces are left out.", "known_error": "It failed its check, and can read far too low. For 17 films of silicon nitride, silicon and carbon at room temperature, it gave a median 0.7 of the measured value, and 0.4 to 1.0 for eight in ten. It told them apart no better than one constant does. Hydrogenated silicon came out at a third of the measured value, and a bulk diamond-like carbon at under a tenth. Three carbon films read 0.8 to 1.5 at room temperature, and 0.4 to 0.9 at 100 K.", "cautions": ["Some of these results are doubtful; see the notes after them."], "at_300_k_w_per_m_k": 1.01, "along_x_y_and_z_at_300_k_w_per_m_k": [1.19, 0.827, 1.01], "by_temperature_w_per_m_k": {"100 K": 0.388, "150 K": 0.619, "200 K": 0.791, "250 K": 0.917, "300 K": 1.01, "400 K": 1.13, "500 K": 1.2, "600 K": 1.24}, "notes_on_the_results": {"cautions": ["In this cell, halving or doubling the Gaussian changes the value at 100 K by 11%."]}}, "run_times": ["r²SCAN+rVV10 relaxation, perturbation theory and Allen–Feldman sums in our DFT code (113 atoms): 507 s on 16 vCPUs (AMD EPYC)."]}